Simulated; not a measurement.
{"formula": "RuAl2", "space_group": "I4/mmm", "property": "Bader charges", "method": {"name": "r²SCAN, with Bader's analysis of the density", "program": "our DFT code", "known_error": "In our tests on over 100 crystals, our DFT code's and VASP's mean charges of an element differed by 0.01 e in the median, and by about 0.3 e at most, in perchlorates, where our DFT code's match a calculation with all the electrons."}, "notes": ["A Bader charge is not an oxidation state: in a salt it's usually smaller, and in an alloy it also counts how the atoms share the space.", "Our own script averages the atoms' charges, and gives any maximum of the density on a bond between two like atoms of a non-metal or metalloid to those atoms.", "Electrons between the atoms, as in an electride, count as an atom's unless the density has a maximum there.", "The remaining notes are on the crystal's structure and ground state.", "A real form can lie above another if it is made at high pressure or temperature. DFT can also misrank two forms, as r²SCAN puts rutile above anatase, and hcp Co above bcc."], "caution": "The crystal's structure or ground state is in some doubt; see the notes after the results.", "structure": {"cell": {"a": 3.122, "c": 8.445}, "sites": [["Ru", "2a", 0, 0, 0], ["Al", "4e", 0, 0, 0.3409]], "relaxed_in": "r²SCAN", "starting_structure": "a calculated one from the Materials Project"}, "values": {"mean_charges_e": {"Ru": -3.25, "Al": 1.63}, "mean_basin_volumes_Å3": {"Ru": 26.9, "Al": 7.1}}, "ground_state": {"method": "r²SCAN", "program": "our DFT code", "energy_above_hull_meV_per_atom": 20, "magnetic_order": "none"}, "notes_on_the_results": {"notes": ["The remaining notes are on the crystal's structure and ground state.", "The crystal lies 20 meV per atom above another structure of this formula, one from the Materials Project in space group Fddd.", "The ground state's bands, in r²SCAN, touch or overlap only slightly, and that functional can close a real gap."]}, "run_times": {"this_property": ["Our DFT code, r²SCAN single point with Bader charges (3 atoms, 5,400 k-points): 15 s on 4 vCPUs (AMD EPYC)."]}}